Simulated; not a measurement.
{"formula": "Sc2Mg2Ti", "space_group": "I4/mmm", "property": "orbital make-up of the electronic states", "method": {"name": "r²SCAN, with Löwdin's projections of the states", "program": "our DFT code", "known_error": "In our tests on 61 crystals, our DFT code and VASP agreed within 0.05 eV on a centre and 1 point on a share nine times in ten, but another choice of orbitals often changes a share by 10 to 60% of itself, and typically moves a centre by 0.1 eV, or by 0.3 for an early metal's d and 0.7 for a metal's p."}, "notes": ["Our DFT code projects the states on free atoms' orbitals, made orthogonal by Löwdin's method, and our own script averages over energy, so counts and shares are approximate.", "A shell's centre is the mean energy of the middle 80% of its filled states, over all its element's atoms, and its marks are the means around their 10% and 90% points. Its count includes its share of the bonds, so a formally empty shell has one too.", "Energies are from the Fermi level, and states are counted down to −17 eV. A shell may have gaps between its marks, so its centre is a mean and needn't be a level. Weight in a distant band can pull a mark far out, and the centre too.", "Densities of states are of both spins, and are converged to about 5%, except beside narrow peaks and in dips. Those at the Fermi level are averaged over about 0.1 eV, so beside a steep edge they take in its tail.", "The rest of the states lies in shells that aren't named, such as most elements' outer s, or in no orbital, as between the atoms. Most metals' empty p shells aren't projected on, so their neighbours' counts and shares take in part of that weight.", "The d shell of Sc is wide enough to take in part of the neighbours' states, so its weight in the filled states and at the Fermi level can be too high."], "caution": "The crystal's structure or ground state is in some doubt; see the notes after the results.", "values": {"filled_shells": {"Sc 3d": {"electrons_per_atom": 2.0, "centre_eV": -1.03, "lower_mark_eV": -2.3, "upper_mark_eV": -0.3}, "Ti 3d": {"electrons_per_atom": 2.9, "centre_eV": -0.92, "lower_mark_eV": -1.8, "upper_mark_eV": -0.4}}, "states_at_the_fermi_level_per_eV_per_atom": 0.47, "mean_states_per_eV_per_atom_in_ranges_from_the_fermi_level": {"−1.5 to 0 eV": 1.0, "−0.3 to 0 eV": 0.57, "0 to 0.3 eV": 0.48, "0 to 1.5 eV": 1.05}, "shares_at_the_fermi_level_percent": {"Sc 3d": 57, "Ti 3d": 15, "the rest": 28}, "states_at_the_fermi_level_per_eV_per_atom_of_its_element": {"Sc 3d": 0.66, "Ti 3d": 0.35}}, "structure": {"cell": {"a": 3.224, "c": 21.493}, "sites": [["Sc", "4e", 0, 0, 0.407], ["Mg", "4e", 0, 0, 0.2008], ["Ti", "2a", 0, 0, 0]], "relaxed_in": "r²SCAN", "starting_structure": "a calculated one from the Alexandria database"}, "ground_state": {"method": "r²SCAN", "program": "our DFT code", "energy_above_hull_meV_per_atom": 14, "magnetic_order": "antiferromagnetic"}, "notes_on_the_results": {"notes": ["Within 1.5 eV of the Fermi level the density of states, per eV and atom and averaged over about 0.1 eV, is highest (1.99) at −0.75 eV. It stays above half of that from −0.97 to −0.48 eV. Within 1.5 eV of the Fermi level it is lowest (0.39) at +0.10 eV.", "The remaining notes are on the crystal's structure and ground state.", "Only some starts reach its moments, and DFT often gives such a metal moments that the real one lacks, so this one's may not be real."]}, "run_times": {"this_property": ["Our DFT code, r²SCAN single point with density of states (10 atoms, 8×8×8 k-mesh, 15×15×15 k-mesh for the density of states, spin-polarised): 67 s on 16 vCPUs (AMD EPYC)."]}}